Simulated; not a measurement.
{"step": "CH2CCHCO* → CHCCHCO* + H*", "face": "RuAl(110)", "about": "Part of a network of reactions for the thermal atomic layer deposition of RuAl on itself. The slab was cut from the crystal at rev-vdW-DF2's lattice (a = 2.993 Å), and is 6.3 Å thick, with its lowest 50% of atoms held and Al and Ru outermost. In rev-vdW-DF2 its surface energy is 42% above that of the lowest face that was tried, (100), at chemical potentials midway between those of the film's equilibria with its two neighbouring solids. In rev-vdW-DF2's tests of this slab with Cl, CO and an adatom, a finer k-mesh than the energies' moved an energy of adsorption by up to 0.007 eV (0.4%), a wider cell (where the site was the same) by 0.01 eV (0.6%), and more held layers by 0.05 eV (2.7%), where the percentages are of those energies' mean size. The clean slab has no moment in rev-vdW-DF2, but r²SCAN+rVV10 has a magnetic state that is 1 meV an atom lower, which isn't used.", "method": "Plane-wave PAW DFT in our DFT code. rev-vdW-DF2 made the structures and vibrations, from starts that learned potentials proposed, and r²SCAN+rVV10, optB88-vdW and RPBE are single points on those structures. optB88-vdW is close kin to rev-vdW-DF2, so their agreement shows little, and RPBE has no dispersion, so it binds large fragments too weakly. A star marks what is adsorbed. Each fragment is alone in its cell on a clean face, where a film that grows is crowded and rough. Energies are electronic, with no zero-point energy unless they say so. The slab is Al32Ru32, with its lowest 32 atoms held, in a cell of 1.01 nm² by 22.5 Å, with a dipole correction. Its k-mesh is 2×2 shifted for structures and 3×3 for energies, which are extrapolated from a Gaussian smearing of 0.2 eV. Each energy had a search for lower electronic states. rev-vdW-DF2's also tested for a magnet, and the other methods have spin only where it found one. Wavenumbers are with the slab held still, so by the reduced mass the stretch of a bond to one of its atoms is too low, by up to about half where that atom is much the lighter. Reactants and products are each at their lowest found, and apart, from runs that aren't among those timed here. Atoms count as bonded within 1.22 times the sum of their covalent radii plus 0.1 Å, and hollows of different stacking aren't told apart.", "search": "The learned potential PET-MAD began 18 scans and 40 guesses with the bonds half made, and refined the lowest, which it also tried at 24 other places. Another learned potential climbed from 32 copies of the lowest tops. DFT tried 2 of the lowest paths, and a lower one may exist. Moves between sites and conformers are taken to be faster than the step. One calculator jumped between all these structures, which is the likely cause of any warning on its trajectory's energy.", "known_errors": ["Against 15 barriers of small molecules on Ru, Rh, Ir and NiAl, derived from measurements (three are those of functionals that match molecular beams, one of them RPBE), the mean absolute error was 0.41 eV (46% of the mean size) in rev-vdW-DF2, 0.50 (55%) in r²SCAN+rVV10, 0.35 (39%) in optB88-vdW and 0.16 (18%) in RPBE. On average rev-vdW-DF2 put the 7 from the gas 0.56 eV (77%) too low, the 5 splittings on the surface 0.29 eV (31%) too low and the 3 recombinations 0.28 eV (22%) too high. In rev-vdW-DF2, 29 differences between them of over 0.2 eV (0.87 on average) were 58% off, and 86% had the right sign. So rev-vdW-DF2 missed our pass mark (0.2 eV and 25%, with differences under 50% off and 85% right in sign). RPBE met it. Trends between faces are barely tested. No measured case had a halogen, a precursor or a large ligand, or was on Mo or a silicide.", "A random 162 steps were searched again on PET-MAD alone, about three times as hard and from another seed. In rev-vdW-DF2 its top was over 0.1 eV lower (about 14% of a typical barrier) in 24, and that much higher in 11. Only 10 of the lower ones were converged saddles that lead to the products, and those were at most 0.5 eV lower.", "As a test of the program alone, VASP made r²SCAN+rVV10 single points on the same structures for 1099 steps of smaller fragments without spin. Its barriers differed from our DFT code's by a mean 0.004 eV (0.6% of their mean size), and by at most 0.03."], "outcome": "The top is a saddle that was converged on DFT's forces, with a negative curvature along its mode. DFT relaxations from its two sides gave the structures before and after it. Those could stop at 0.05 eV/Å, so either may be a shelf and no true minimum.", "top_above_the_reactants_eV": {"rev-vdW-DF2": 0.08, "r²SCAN+rVV10": 0.07, "optB88-vdW": 0.12, "RPBE": 0.1, "range": "0.05 eV, of values near zero (0.05 eV without RPBE)"}, "reaction_energy_eV": {"rev-vdW-DF2": -0.62, "r²SCAN+rVV10": -0.71, "optB88-vdW": -0.58, "RPBE": -0.58, "range": "0.13 eV, 21% of their mean size (0.13 eV without RPBE)", "signs": "agree"}, "rates": {"about": "By transition-state theory, at kT/h over the highest in free energy of the top and the two sides, with no tunnelling, diffusion or count of equivalent paths. Where two fragments meet, a constant is per site, and is to be multiplied by both coverages. The adsorbate's atoms vibrate harmonically on a rigid slab, with imaginary modes and those under 50 cm⁻¹ raised to that, which understates the entropy of what is loosely bound.", "°C": [200, 300, 400], "forward": {"rev-vdW-DF2_zero_point_change_to_the_top_eV": -0.1, "rev-vdW-DF2_prefactor_over_the_top_at_300_°C_per_s": "7.6e+12", "log10_rate_constant_per_s": {"rev-vdW-DF2": [13.0, 13.0, 13.1], "r²SCAN+rVV10": [13.0, 13.1, 13.1], "optB88-vdW": [12.5, 12.7, 12.7], "RPBE": [12.8, 12.8, 12.9], "range": [0.5, 0.4, 0.4], "range_without_RPBE": [0.5, 0.4, 0.4]}}, "backward": {"rev-vdW-DF2_zero_point_change_to_the_top_eV": -0.01, "rev-vdW-DF2_prefactor_over_the_top_at_300_°C_per_s": "8.4e+12", "log10_rate_constant_per_s": {"rev-vdW-DF2": [5.5, 6.8, 7.8], "r²SCAN+rVV10": [4.5, 6.1, 7.1], "optB88-vdW": [5.5, 6.8, 7.8], "RPBE": [5.7, 7.0, 7.9], "range": [1.2, 0.9, 0.8], "range_without_RPBE": [1.0, 0.7, 0.7]}}}, "in_rev-vdW-DF2": {"apart": {"CH2CCHCO*": "C to 1 Al and 1 Ru (×2); H to 1 Ru; C to 1 Ru; C to 1 Al and 2 Ru; O to 1 Al", "CHCCHCO*": "C to 2 Al and 1 Ru (×2); C to 1 Ru; C to 1 Al and 2 Ru; O to 1 Al", "H*": "H to 2 Ru"}, "along_the_path": {"before": {"eV_against_the_top_on_the_structures_mesh": -0.08, "parting_C1–H3_Å": 1.19, "bonded": "C to 1 Al and 1 Ru (×2); H to 1 Ru; C to 1 Ru; C to 1 Al and 2 Ru; O to 1 Al"}, "top": {"eV_against_the_top_on_the_structures_mesh": 0.0, "parting_C1–H3_Å": 1.47, "bonded": "C to 1 Al and 1 Ru; H to 1 Ru; C to 2 Al and 1 Ru; C to 1 Ru; C to 1 Al and 2 Ru; O to 1 Al"}, "after": {"eV_against_the_top_on_the_structures_mesh": -0.63, "parting_C1–H3_Å": 2.66, "bonded": "C to 2 Al and 1 Ru (×2); H to 1 Al and 2 Ru; C to 1 Ru; C to 1 Al and 2 Ru; O to 1 Al"}}, "at_the_top": {"bonds_to_the_slab_Å": {"C1–Ru(s)": [2.16], "C1–Al(s)": [2.23], "H3–Ru(s)": [1.68], "C4–Ru(s)": [2.08], "C4–Al(s)": [2.21, 2.48], "C5–Ru(s)": [2.22], "C7–Ru(s)": [2.03, 2.19], "C7–Al(s)": [2.36], "O8–Al(s)": [1.9]}, "own_bonds_Å": {"C1–H2": 1.1, "C1–C4": 1.39, "C4–C5": 1.43, "C5–H6": 1.09, "C5–C7": 1.43, "C7–O8": 1.34}, "bader_charge_e": -1.79, "bader_charges_e": {"C1": -0.36, "H2": 0.07, "H3": -0.03, "C4": -0.55, "C5": -0.05, "H6": 0.08, "C7": 0.28, "O8": -1.22}, "work_function_eV": {"clean": 4.91, "with_it": 4.64}, "d_band_centre_of_the_bonded_atoms_when_clean_eV": -0.83, "largest_move_of_a_slab_atom_Å": 0.19, "wavenumbers_cm-1": "754i 126 208 240 285 346 387 413 434 514 540 560 638 797 856 979 1032 1127 1171 1313 1473 1737 3002 3048", "structure_Å": "C1 0.00 0.00 1.71; H2 0.06 -0.56 2.65; H3 1.35 0.51 1.47; C4 -1.04 0.91 1.57; C5 -2.25 1.30 2.22; H6 -2.31 1.96 3.09; C7 -3.41 0.90 1.50; O8 -4.66 1.29 1.79; Al(s) -1.23 -0.57 -0.06; Ru(s) 1.35 -0.44 0.08; Al(s) 0.42 2.05 -0.08; Ru(s) -2.09 1.93 0.09; Al(s) -4.88 2.08 0.08; Ru(s) -3.82 -0.46 0.05"}}, "run_times": ["a search for a fragment's poses with the learned potential PET-MAD (72 atoms): 493 s on 16 vCPUs (Intel Xeon).", "a search for a step's saddles with the learned potential PET-MAD (72 atoms): 314 s on 16 vCPUs (AMD EPYC).", "rev-vdW-DF2 search for a saddle and its ends in our DFT code, with the learned potential PET-MAD choosing the steps (72 atoms): 376 s on 16 vCPUs (Intel Xeon).", "rev-vdW-DF2 relaxation of a slab in our DFT code (64 atoms): 22 s on 16 vCPUs (AMD EPYC).", "rev-vdW-DF2 single point on a slab in our DFT code, with a search for lower electronic states, 3 runs (64 to 72 atoms): 40 to 566 s each on 16 vCPUs (Intel Xeon).", "r²SCAN+rVV10 single point on a slab in our DFT code, with a search for lower electronic states, 2 runs (64 to 72 atoms): 60 to 258 s each on 16 vCPUs (AMD EPYC, Intel Xeon).", "optB88-vdW single point on a slab in our DFT code, with a search for lower electronic states, 2 runs (64 to 72 atoms): 38 to 61 s each on 16 vCPUs (AMD EPYC, Intel Xeon).", "RPBE single point on a slab in our DFT code, with a search for lower electronic states, 2 runs (64 to 72 atoms): 22 to 34 s each on 16 vCPUs (AMD EPYC, Intel Xeon).", "searches for saddles and their ends with a learned potential, and not DFT (72 atoms): 18 s on one shared H100.", "rev-vdW-DF2 force constants of an adsorbate by finite differences in our DFT code, 2 runs (72 atoms): 250 to 272 s each on 16 vCPUs (AMD EPYC, Intel Xeon)."]}